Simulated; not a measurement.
{"formula": "YZr2F11", "space_group": "Ibam", "property": "Bader charges", "method": {"name": "r²SCAN, with Bader's analysis of the density", "program": "our DFT code", "known_error": "In our tests on over 100 crystals, our DFT code's and VASP's mean charges of an element differed by 0.01 e in the median, and by about 0.3 e at most, in perchlorates, where our DFT code's match a calculation with all the electrons."}, "notes": ["A Bader charge is not an oxidation state: in a salt it's usually smaller, and in an alloy it also counts how the atoms share the space.", "Our own script averages the atoms' charges, and gives any maximum of the density on a bond between two like atoms of a non-metal or metalloid to those atoms.", "The remaining notes are on the crystal's structure and ground state.", "The gap of a halide in r²SCAN is typically 25 to 35% too narrow, by our tests."], "values": {"mean_charges_e": {"Y": 2.47, "Zr": 2.93, "F": -0.76}, "mean_basin_volumes_Å3": {"Y": 11.9, "Zr": 9.7, "F": 14.6}}, "structure": {"cell": {"a": 7.747, "b": 9.923, "c": 10.594}, "sites": [["Y", "4a", 0, 0, 0.25], ["Zr", "8j", 0.1369, 0.3184, 0], ["F", "4d", 0.5, 0, 0], ["F", "8j", 0.1286, 0.7174, 0], ["F", "16k", 0.101, 0.1804, 0.14], ["F", "16k", 0.2286, 0.0752, 0.3671]], "relaxed_in": "r²SCAN", "starting_structure": "a calculated one from the Alexandria database"}, "ground_state": {"method": "r²SCAN", "program": "our DFT code", "energy_above_hull_meV_per_atom": 9, "magnetic_order": "none"}, "notes_on_the_results": {"notes": ["The basins leave out 6% of the cell, where the density is under 0.001 electrons per bohr³."]}, "run_times": {"this_property": ["Our DFT code, r²SCAN single point with Bader charges (28 atoms, 96 k-points): 11 s on 16 vCPUs (AMD EPYC)."]}}